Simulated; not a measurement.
{"formula": "LaB2C2", "space_group": "I4/mcm", "property": "relaxed structure and formation energy", "method": {"name": "r²SCAN", "program": "dft", "known_error": "On alloys and other crystals with few anions or none in our tests, it missed measured formation enthalpies by 0.05 eV per atom and volumes by 1.5% on average. Its competing phases and elements may have used any of our builds. Put on one zero, their energies agreed within 0.13 meV per atom in nine of ten, but about one magnetic run in fifty ended in another state."}, "notes": ["A learned potential took the relaxation's first steps, and DFT finished it. No distortion of lower symmetry was looked for, except any that an order of spins or orbitals brings, so the crystal may be unstable against one.", "The hull is built from a list of measured and predicted phases of these elements, in the same method. Most of those were relaxed by a learned potential and then loosely by DFT, which in a few left the potential's cell as it was.", "The states at the Fermi level are averaged over about 0.1 eV.", "The formation energy is relative to double hcp La, α-rhombohedral B and graphite."], "values": {"formation_energy_eV_per_atom": -0.521, "energy_above_hull_meV_per_atom": 0, "cohesive_energy_eV_per_atom": 6.83, "band_gap_eV": 0.0, "states_at_fermi_level_per_eV_per_atom": 0.16, "unenhanced_sommerfeld_coefficient_mJ_per_K2_per_mol_of_atoms": 0.37, "density_g_per_cm3": 5.27, "volume_Å3_per_atom": 11.63, "magnetic_order": "none", "dimensions_of_bonding": 3, "is_polar": false, "nearest_neighbours_Å": {"B–C": 1.53, "La–C": 2.85}, "neighbours": {"La": "8 C at 2.85 Å and 8 B at 2.89 Å", "B": "3 C (1 at 1.53 and 2 at 1.62 Å), 1 B at 2.10 Å and 4 La at 2.89 Å", "C": "3 B (1 at 1.53 and 2 at 1.62 Å) and 4 La at 2.85 Å"}, "shortest_distances_of_other_pairs_Å": {"La–La": 3.81}, "lowest_mixture_of_other_formulas": [{"formula": "LaB2C", "space_group": "R-3m", "share_of_atoms": 0.533, "formation_energy_eV_per_atom": -0.52, "structure_is_by_analogy": true}, {"formula": "LaBC5", "space_group": "C222_1", "share_of_atoms": 0.373, "formation_energy_eV_per_atom": -0.274, "structure_is_from": "our own calculations"}, {"formula": "LaB6", "space_group": "Pm-3m", "share_of_atoms": 0.093, "formation_energy_eV_per_atom": -0.628, "structure_is_from": "the Materials Project"}], "energy_above_that_mixture_meV_per_atom": -83}, "measured": ["Measured on LaB2C2 (P4/mbm): volume 11.55 Å³/atom (diffraction)."], "structure": {"cell": {"a": 5.388, "c": 8.008}, "sites": [["La", "4a", 0, 0, 0.25], ["B", "8h", 0.1378, 0.6378, 0], ["C", "8h", 0.3389, 0.8389, 0]], "relaxed_in": "r²SCAN", "before_relaxation": {"source": "a calculated one from the Alexandria database", "space_group": "I4/mcm", "cell": {"a": 5.401, "c": 7.976}, "sites": [["La", "4a", 0, 0, 0.25], ["B", "8h", 0.138, 0.638, 0], ["C", "8h", 0.339, 0.839, 0]]}}, "notes_on_the_results": {"notes": ["Through its 8 C, La shares faces with 2 La, edges with 4 La and 8 B, and corners with 8 La and 8 B. Through its 3 C, B shares edges with 4 La and 1 B, and corners with 4 La and 4 B (B–C–B 139°).", "Another structure of this formula, a measured one (COD 1526157) in space group P4/mbm, lies 4 meV per atom below the crystal, which counts as a tie, and has nearly the same volume.", "No moments survive from a start with parallel spins.", "Its electrons could fill whole bands, but these overlap the next by at least 1.67 eV."]}, "run_times": {"relaxation_and_ground_state": ["The learned potential PET-MAD, first guess at the structure, which DFT may not use (10 atoms): 11 s on 4 vCPUs (Intel Xeon).", "r²SCAN single point, 4 runs (10 atoms): from 5 s (75 k-points, spin-polarised) to 9 s (9×9×9 k-mesh) on 4 vCPUs (AMD EPYC), summing to 26 s.", "r²SCAN relaxation (10 atoms, 7×7×7 k-mesh, 6 steps): 10 s on 4 vCPUs (AMD EPYC).", "r²SCAN relaxation (10 atoms, 9×9×9 k-mesh, 4 steps): 7 s on 16 vCPUs (AMD EPYC).", "r²SCAN single point with band energies (10 atoms, 400 k-points, bands at 163 k-points): 7 s on 16 vCPUs (AMD EPYC).", "Together these used 6.9 vCPU-minutes."]}}